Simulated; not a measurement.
{"film": "amorphous Ga–Zn oxide (Ga:Zn = 1:1)", "defect": "two H in an oxygen vacancy", "method": "Plane-wave PAW DFT in VASP 6.6.1, with the potentials In_d, Ga_d_GW, Zn, O and H, at 450 eV, in a periodic amorphous cell of about 72 metal atoms, made self-consistent at the one k-point (¼, ¼, ¼). Each run begins with a rough one in PBEsol, which in a charged cell gives a BRMIX warning, as it starts from neutral atoms. Every run is a single point at a structure that r²SCAN relaxed in our DFT code, in a cell that a learned potential had quenched. A defect's structure is a minimum from a search about one site. It needn't be the lowest there, nor its charge the stable one. The cell has one defect for about 100 O, and a uniform background cancels any charge. Its O are matched to the perfect film's by the least movement, which also names any vacant site, and a distance from the defect is from the nearest of that site and its H. r²SCAN and LAK are meta-GGAs, and HSE06 is a screened hybrid. A shift is a core electron's binding energy, as XPS sees it, less its element's mean in the perfect cell. An initial-state shift has no hole, and is that of the depth of r²SCAN's 1s level, for the metals too. A shift with the hole comes from the cost in total energy of taking an electron from one atom's O 1s, In 3d, Ga 2p or Zn 2p shell and out of the cell, while the valence electrons relax, without spin, and the atoms and the other core electrons are held. That cost less the 1s level's depth is set against its mean over eight O, or two atoms of that metal, drawn at random from the perfect cell, and the difference is added to the initial-state shift. A defect's cell is aligned with the perfect one on the levels of the half of the atoms that lie furthest from the defect. The atoms described are any hydroxyl's O, the nearest metal to any H on metal and, where electrons are trapped, the nearby metal or pair of metals whose spheres gain most s electrons in r²SCAN. Beside an H, those must also match the metals that hold the electrons in our DFT code. If that leaves no O or no metal, the most changed one is added, which is that within 4 Å whose 1s level the defect moves most, up or down. In, Ga and Zn count as bonded to O within 2.65, 2.35 and 2.5 Å, and to H within 2.45, 2.2 and 2.25, and H to O within 1.3.", "film's_making": "The film is modelled by 8 cubic, periodic and stoichiometric cells of 162 atoms, with no surface and no hydrogen of their own. A learned potential cooled each from a melt, at 10 K/ps from 1,900 to 700 K, at no pressure. r²SCAN relaxed the cells to zero pressure, though a cube keeps a shear stress of about 1 GPa, and aged them: it put a vacancy (neutral, and +2) or a proton at each O, or a hydride beside each metal atom, relaxed, undid that and relaxed again, and kept any form that was over 0.04 eV lower with no O–O or metal–metal bond. A wider search can still find lower ones. A sputtered or ALD film isn't made so, and its structure may differ.", "known_errors": "An initial-state shift can have the wrong sign beside a defect: in our first 450 or so defects, r²SCAN's hole added 0.4 to 1.0 eV at a hydroxyl, and took 0.3 to 1.0 eV from a metal with trapped electrons, 0.2 ± 0.1 from a hydride's metal and 0.1 ± 0.2 from an O beside a vacancy. Beside a charged defect that was alone, with no free carriers, the shifts would be roughly 0.2 eV higher for each positive charge and lower for each negative one, which can be 100% of them, and that isn't added. The few drawn atoms leave the zero of the shifts with a hole unsure by about 0.04 eV, or 8% of a shift of 0.5 eV. In five defects' cells, a cutoff of 600 eV or four k-points moved r²SCAN's shifts by at most 0.01 eV, or 2% of their mean size. Between gases, such shifts were within about 5% of those of PySCF with all electrons, though each metal had only two or three gases. No larger cell was tried, and no second code has repeated a film.", "lab_check": "Against hydroxyls' measured O 1s shifts in eight crystalline hydroxides and oxyhydroxides, r²SCAN's were 14% (0.16 eV) off on average, mostly too small, which passes our bar of 25%. LAK's and HSE06's were 12% off. In amorphous InGaZnO₄, ZnGa₂O₄ and ZnAl₂O₄, seven separations of O 1s from a metal's line, less the same in that metal's own oxide, were 92% (0.23 eV) off in r²SCAN, which misses that bar, though the sources themselves scatter by 0.1 to 0.3 eV. The shifts of metal–metal bonds in GaSe and InSe had the right sign and were 33% too small, but are too few for a test. No shift at a vacancy or a hydride was checked.", "series": "XPS shifts: pairs of H in oxygen vacancies in amorphous Ga–Zn oxide (Ga:Zn = 1:1)", "cell": {"name": "cell 6, site 89", "atoms_with_no_defect": "Ga36 Zn36 O90", "side_Å": 12.66, "film's_density_g/cm³": 5.17}, "charge": "+2", "hydrogen_is": "one H on metal and a hydroxyl", "metals_about_the_vacant_site_in_the_perfect_film": "Ga2Zn", "atoms_within_4_Å_of_the_defect_or_described_below,_by_their_numbers_in_this_cell,_xyz_in_Å": "the vacant site: 0.01 -0.51 0.05; H 161: 0.00 0.00 0.00; H 162: -1.67 -0.86 2.08; O 157: -2.54 -1.25 1.90; Ga 13: 0.13 0.67 1.46; O 135: -0.09 -0.58 2.92; Zn 45: -0.02 0.55 -1.87; Zn 40: -2.78 -2.38 3.54; Zn 57: -4.01 -0.10 1.29; Zn 37: -2.62 -2.10 -0.01; Ga 12: 0.36 -2.40 3.09; Zn 39: -2.70 0.83 4.04; O 136: -1.08 -3.07 0.32; O 116: -1.04 2.01 1.72; Ga 6: 0.66 -3.30 0.02; O 103: 1.87 0.19 -2.18; O 147: 1.83 1.39 1.74; O 128: 2.91 -0.91 0.15; O 145: -1.12 -3.55 3.18; O 93: -3.54 1.40 2.50; O 92: -1.59 1.67 -1.95; O 153: -3.15 -0.90 4.84; O 100: 1.49 -2.86 -1.50; Ga 15: 2.61 -1.41 -1.60; O 114: 1.48 -2.88 1.69; O 139: -2.69 -1.10 -1.68; Zn 71: 0.07 0.35 4.71; Ga 22: 3.23 0.87 0.60; O 79: -0.39 -0.62 -3.33; Ga 32: -3.18 0.68 -1.84; Zn 69: -2.69 2.54 0.79; O 72: -3.90 1.16 -0.21; Ga 30: -1.69 -1.81 -3.09; O 86: -4.31 -2.90 0.24; Zn 50: -1.31 -4.64 1.45; O 150: -1.27 1.85 4.80; O 155: -5.54 -0.84 2.10; O 140: -4.15 -3.67 3.25; O 83: 3.30 2.14 -0.72", "atoms": [{"line": "O 1s of atom 157", "is": "a hydroxyl's O", "neighbours_(and_how_many_O_each_metal_has)": "Zn at 1.96 Å (4 O), Zn at 2.01 Å (4 O), Zn at 2.09 Å (4 O); H at 0.974 Å", "from_the_defect_Å": 0.97, "in_the_perfect_film": "Zn at 1.93 Å (4 O), Zn at 1.95 Å (4 O), Zn at 2.02 Å (4 O), Zn at 2.15 Å (5 O)", "moved_from_there_Å": 0.21, "initial-state_shift_in_r²SCAN_eV": 0.78, "of_which_the_change_from_the_perfect_film_eV": 1.35, "shift_with_the_hole_eV": {"r²SCAN": 1.29, "LAK": 1.4, "HSE06": 1.31}}, {"line": "Ga 2p of atom 13", "is": "the nearest metal to an H on metal", "neighbours": "O at 1.80, 1.87 and 1.94 Å; H at 1.61 Å; nearest metal Ga at 3.19 Å", "from_the_defect_Å": 1.61, "in_the_perfect_film": "O at 1.81, 1.83, 1.89 and 1.90 Å; nearest metal Zn at 2.98 Å", "moved_from_there_Å": 0.27, "initial-state_shift_in_r²SCAN_eV": 0.66, "of_which_the_change_from_the_perfect_film_eV": 0.45, "shift_with_the_hole_eV": {"r²SCAN": 0.48, "LAK": 0.5, "HSE06": 0.51}}], "other_atoms_within_4_Å": {"columns": "the atom (and its neighbours), its distance from the defect in Å, its initial-state shift in r²SCAN, and the change in that from the perfect film, in eV", "rows": ["O 135 (Ga2Zn) 1.81 0.96 0.41", "Zn 45 (3 O and 1 H, was 4 O) 1.95 0.92 0.74", "Zn 40 (4 O) 2.38 0.50 0.33", "Zn 57 (4 O) 2.59 0.03 0.31", "Zn 37 (4 O) 2.61 -0.18 0.16", "Ga 12 (4 O) 2.74 0.82 0.14", "Zn 39 (3 O, was 5 O) 2.79 1.15 1.04", "O 136 (GaZn2) 2.80 -0.42 0.07", "O 116 (GaZn2, was GaZn3) 2.84 -0.33 -0.05", "Ga 6 (4 O) 2.86 0.31 0.17", "O 103 (Ga2Zn) 2.88 0.08 0.16", "O 147 (Ga3) 2.88 0.67 0.17", "O 128 (Ga2Zn) 2.93 -0.10 0.04", "O 145 (GaZn3) 2.95 0.79 0.14", "O 93 (GaZn3) 2.97 -0.03 0.56", "O 92 (Ga2Zn) 3.02 0.19 0.18", "O 153 (GaZn3) 3.14 1.06 0.45", "O 100 (Ga2Zn) 3.18 0.41 0.25", "Ga 15 (4 O) 3.21 0.03 0.04", "O 114 (Ga2Zn2) 3.24 0.81 -0.25", "O 139 (Ga2Zn) 3.26 0.32 0.12", "Zn 71 (4 O) 3.38 0.53 0.30", "Ga 22 (4 O) 3.39 0.21 -0.01", "O 79 (GaZn2) 3.41 -0.64 0.10", "Ga 32 (4 O) 3.73 0.12 0.07", "Zn 69 (5 O) 3.78 -0.28 -0.05", "O 72 (GaZn3) 3.78 0.28 0.22", "Ga 30 (4 O) 3.80 -0.19 0.03", "O 86 (Zn3) 3.81 -0.75 0.09", "Zn 50 (4 O) 3.85 0.39 0.57", "O 150 (GaZn3) 3.86 0.70 0.49", "O 155 (GaZn2) 3.87 -0.50 0.04", "O 140 (GaZn3) 3.93 0.20 0.04", "O 83 (Ga2Zn) 4.00 0.16 -0.01"]}, "initial-state_shifts_in_r²SCAN_of_the_cell's_88_O_other_than_a_hydroxyl's": {"mean_change_from_the_perfect_film_of_the_20_within_4_Å_eV": 0.16, "greatest_eV": {"here": 1.06, "at_the_same_sites_in_the_perfect_film": 1.06}, "number_over_+0.8_eV": {"here": 4, "at_the_same_sites_in_the_perfect_film": 1}}, "rough_addition_to_the_shifts_beside_the_defect_if_it_were_alone,_with_no_background_or_free_carriers,_as_a_point_charge_in_the_film's_calculated_static_permittivity_eV": 0.49, "mean_seconds_for_one_hole_on_16_vCPUs,_with_the_last_two_starting_from_r²SCAN's_orbitals": {"the start in PBEsol": 295, "r²SCAN": 310, "LAK": 340, "HSE06": 2752}, "run_times": ["r²SCAN ground state, with core levels and field gradients, in VASP, 2 runs (162 to 163 atoms): 529 to 590 s each on 16 vCPUs (AMD EPYC).", "single points with a core hole in r²SCAN, then LAK, then HSE06, in VASP, 2 runs (163 atoms): 3,309 to 4,090 s each on 16 vCPUs (AMD EPYC).", "LAK ground state, with core levels and field gradients, in VASP (163 atoms): 920 s on 16 vCPUs (AMD EPYC).", "HSE06 ground state, with core levels and field gradients, in VASP (163 atoms): 3,375 s on 16 vCPUs (AMD EPYC)."]}